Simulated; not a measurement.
{"formula": "Zn2InTaN4", "space_group": "Pmn2_1", "property": "electric field gradients and quadrupole couplings", "method": {"name": "r²SCAN", "program": "dft", "known_error": "In our tests on 74 crystals, 83 quadrupole couplings of various elements lay typically 10% from the measured ones, and within 25% four times in five, though small ones can be far off."}, "notes": ["The gradients are for atoms at rest. Vzz is the tensor's principal value of largest size. A coupling is the size of eQVzz/h, for the isotope's tabulated quadrupole moment Q (Stone, IAEA, INDC(NDS)-0833, 2021). A site's number counts its element's sites in the structure's order.", "Spin–orbit coupling is left out, which can move the gradients at and beside In and Ta. In our tests it moved some heavy elements' by next to nothing, and Bi's in Bi₂Se₃ by over half.", "The remaining notes are on the crystal's structure and ground state.", "The gap in r²SCAN is typically 20 to 30% too narrow, by our tests."], "caution": "Some of these results are doubtful; see the notes after them.", "values": {"sites": {"Zn": {"Vzz_1e21_V_per_m2": 0.73, "asymmetry": 0.99, "isotope": "67Zn", "quadrupole_coupling_size_MHz": 2.15, "highest_NQR_line_MHz": 0.57}, "In": {"Vzz_1e21_V_per_m2": -4.86, "asymmetry": 0.43, "Vzz_axis": "along a", "isotope": "115In", "quadrupole_coupling_size_MHz": 90.8, "highest_NQR_line_MHz": 14.9}, "Ta": {"Vzz_1e21_V_per_m2": -2.68, "asymmetry": 0.89, "isotope": "181Ta", "quadrupole_coupling_size_MHz": 205, "highest_NQR_line_MHz": 40.3}, "N1": {"Vzz_1e21_V_per_m2": -2.47, "asymmetry": 0.64, "isotope": "14N", "quadrupole_coupling_size_MHz": 1.22, "highest_NQR_line_MHz": 1.11}, "N2": {"Vzz_1e21_V_per_m2": -2.54, "asymmetry": 0.36, "isotope": "14N", "quadrupole_coupling_size_MHz": 1.26, "highest_NQR_line_MHz": 1.06}, "N3": {"Vzz_1e21_V_per_m2": -2.51, "asymmetry": 0.73, "isotope": "14N", "quadrupole_coupling_size_MHz": 1.24, "highest_NQR_line_MHz": 1.16}}}, "structure": {"cell": {"a": 6.777, "b": 5.769, "c": 5.419}, "sites": [["Zn", "4b", 0.249, 0.1678, 0], ["In", "2a", 0, 0.3282, 0.4992], ["Ta", "2a", 0, 0.6768, 0.0015], ["N", "2a", 0, 0.3522, 0.8986], ["N", "2a", 0, 0.6815, 0.3596], ["N", "4b", 0.2342, 0.8355, 0.8777]], "relaxed_in": "r²SCAN", "starting_structure": "a calculated one from the Alexandria database"}, "ground_state": {"method": "r²SCAN", "program": "dft", "energy_above_hull_meV_per_atom": 0, "magnetic_order": "none"}, "notes_on_the_results": {"notes": ["By Löwdin's projections, In's p orbital along the axis of Vzz holds 0.51 electrons, and the two across it 0.50 each on average. These counts move charge from anions to cations, so they compare only between sites with like neighbours, and to about 0.03 electron. In our tests an imbalance of under 0.2 electron followed the gradient poorly.", "Where the asymmetry is near 1, Vzz's sign and axis say little."]}, "run_times": {"this_property": ["r²SCAN single point with electric field gradients (16 atoms, 200 k-points): 27 s on 4 vCPUs (AMD EPYC).", "r²SCAN single point (16 atoms, 200 k-points): 38 s on 4 vCPUs (AMD EPYC).", "Together these used 4.3 vCPU-minutes."]}}